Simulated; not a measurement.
{"formula": "CoGaAsO", "space_group": "P4/nmm", "property": "a calculation that gave no result", "of": {"calculation": "magnetocrystalline anisotropy", "settings": {"functional": "r2SCAN", "self-consistent": false}}, "method": {"name": "magnetocrystalline anisotropy, for the crystal as relaxed in r²SCAN", "program": "dft"}, "caution": "The crystal's structure or ground state is in some doubt; see the notes after the results.", "structure": {"origin_choice": 2, "cell": {"a": 3.621, "c": 9.542}, "sites": [["Co", "2a", 0.75, 0.25, 0], ["Ga", "2c", 0.25, 0.25, 0.4103], ["As", "2c", 0.25, 0.25, 0.8544], ["O", "2b", 0.75, 0.25, 0.5]], "relaxed_in": "r²SCAN", "starting_structure": "a calculated one from the Open Quantum Materials Database"}, "ground_state": {"method": "r²SCAN", "program": "dft", "energy_above_hull_meV_per_atom": 436, "magnetic_order": "antiferromagnetic"}, "notes_on_the_results": {"notes": ["The anisotropy is not settled, since the spins' response to spin–orbit coupling could not be solved.", "The remaining notes are on the crystal's structure and ground state.", "DFT often gives a metal weak moments that the real one lacks, so this one's may not be real."]}, "run_times": {"this_calculation": ["r²SCAN single point with force-theorem magnetic anisotropy, stopped by an error (16 atoms, 162 k-points, spin-polarised): 44 s on 16 vCPUs (AMD EPYC)."]}}